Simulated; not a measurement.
{"material": "amorphous Hf₆₇Al₂₇Zr₆ oxide", "nominal_atomic_percent": {"Al": 9.42, "Hf": 23.39, "O": 65.1, "Zr": 2.09}, "how_its_cells_were_made": "The learned potential PET-MAD-S 1.6 cooled 6 melts of about 102 atoms (starting temperature 4000 to 4500 K) at 87 to 99 K/ps, with its pressure corrected to DFT's, to 45% of their starting temperature, and then to 300 K in a few ps. VASP, in r²SCAN+rVV10 without spin, then relaxed each glass's atoms and volume at 0 K. Springs kept the hot anions from pairing. So fast a quench leaves more disorder than a real glass has, and the composition may really crystallise or unmix.", "cell": "Number 2 of 6. One cell's values scatter about the glass's.", "atoms_in_the_cell": {"Al": 10, "Hf": 24, "O": 67, "Zr": 2}, "structure": {"method": "A learned potential's quench, last relaxed in r²SCAN+rVV10 by our DFT code.", "cubic_cell_side_angstrom": 10.637, "positions_angstrom": {"Al": [[7.74, 5.14, 8.29], [5.55, 4.42, 0.09], [1.9, 2.85, 1.18], [6.0, 4.69, 5.62], [9.21, 2.75, 9.38], [6.95, 4.69, 2.97], [3.53, 8.4, 2.52], [4.5, 5.25, 7.99], [3.16, 2.85, 9.39], [4.87, 9.97, 7.82]], "Hf": [[3.86, 10.44, 0.31], [1.09, 8.19, 0.33], [7.74, 9.65, 9.58], [9.72, 7.7, 7.67], [2.59, 7.68, 8.26], [5.18, 7.55, 10.3], [2.41, 5.56, 2.15], [0.69, 5.12, 9.39], [0.29, 2.35, 6.41], [10.39, 8.12, 2.96], [0.66, 10.57, 8.53], [7.05, 8.42, 2.14], [9.04, 0.04, 4.64], [8.59, 5.73, 0.59], [10.05, 2.98, 2.91], [1.24, 0.39, 2.67], [7.21, 1.71, 6.87], [5.19, 10.31, 4.86], [7.29, 1.43, 1.42], [4.53, 2.63, 2.61], [9.35, 5.42, 5.24], [4.02, 6.69, 4.77], [1.84, 5.09, 6.21], [7.11, 8.03, 6.04]], "O": [[7.48, 10.11, 0.96], [7.58, 8.34, 8.03], [5.04, 1.57, 4.19], [7.09, 5.0, 10.02], [10.4, 1.72, 8.54], [3.16, 9.59, 7.74], [8.27, 1.84, 10.5], [4.57, 7.01, 8.44], [8.71, 9.18, 3.15], [0.08, 1.31, 4.1], [3.03, 2.13, 7.85], [2.28, 5.61, 4.27], [7.36, 0.51, 8.39], [1.56, 6.04, 0.39], [7.15, 0.22, 5.32], [9.0, 8.87, 5.85], [1.76, 10.11, 10.08], [5.95, 6.51, 5.24], [2.64, 1.89, 2.64], [4.81, 5.91, 0.49], [9.72, 9.42, 9.16], [9.18, 6.12, 9.01], [2.54, 5.51, 8.19], [8.27, 6.37, 6.69], [2.07, 3.12, 5.6], [5.32, 9.75, 9.52], [5.27, 0.98, 1.48], [8.22, 3.39, 8.0], [2.7, 7.36, 6.23], [8.41, 1.48, 3.05], [3.65, 8.75, 4.29], [0.97, 4.1, 2.26], [0.39, 1.79, 1.48], [6.18, 3.44, 1.48], [0.48, 4.07, 7.52], [5.4, 8.95, 6.48], [3.22, 0.38, 5.29], [3.24, 1.65, 0.02], [9.07, 1.55, 6.07], [5.3, 4.31, 3.77], [4.02, 4.93, 6.22], [4.06, 6.71, 2.79], [3.43, 3.95, 1.47], [6.3, 8.81, 3.97], [5.82, 3.03, 6.23], [7.22, 6.33, 2.18], [7.2, 7.78, 0.03], [0.7, 9.48, 4.21], [9.71, 6.45, 3.7], [3.16, 8.19, 10.34], [1.71, 3.52, 10.11], [10.32, 3.75, 4.86], [1.78, 7.66, 2.28], [5.2, 0.76, 6.87], [1.03, 0.51, 6.59], [0.25, 9.61, 1.56], [8.58, 4.21, 2.15], [6.2, 5.19, 7.45], [0.83, 8.83, 7.32], [0.18, 6.36, 6.41], [9.89, 7.26, 1.07], [7.6, 4.56, 4.69], [4.57, 3.94, 9.3], [5.04, 8.74, 1.46], [9.79, 4.15, 10.36], [0.74, 7.27, 9.11], [2.91, 9.98, 2.0]], "Zr": [[2.07, 9.47, 5.76], [3.88, 2.26, 6.08]]}}, "density": {"method": "The volume that VASP's r²SCAN+rVV10 gave after the learned potential's quench.", "known_error": "It was 4% from the measured density (root mean square) in 45 oxide glasses and dense films.", "g_per_cm3": 8.01}, "thermal_conductivity": {"method": "Calculated by the harmonic theory of Allen and Feldman, in r²SCAN+rVV10 without spin, by our plane-wave PAW DFT code. That relaxed the cell's atoms again at its volume, to 0.003 eV/Å, and found its force constants by perturbation theory, at 500 eV and Γ. They were interpolated to 4×4×4 wavevectors, with the long-ranged forces of the Born charges. A mode's diffusivity sums its couplings to the others by the heat flux, and we gave that sum's delta function a Gaussian's standard deviation of 1.2 meV, which is four spacings of the lower half of the modes. The modes have Bose–Einstein statistics, and the structure is frozen at every temperature. Anharmonicity, the long free paths of sound waves, any electrons' heat and a film's interfaces are left out.", "known_error": "It usually reads low, and it failed its check on films. For about 55 bulk oxide glasses at room temperature, it gave a median 0.8 of the measured value, and 0.65 to 1.1 for eight in ten. About a quarter of those were measured as diffusivities, which we multiplied by our own heat capacities. For 19 oxide and nitride films the median was 0.8 too, but that range was 0.5 to 1.6, and it predicted the changes between one laboratory's films no better than assuming none. In–Zn and In–Ga–Zn oxides read 0.45 to 0.75, and no oxide of Hf or Zr could be checked. Other temperatures are nearly unchecked, and the cold values can be much lower still, as Si₃N₄'s was at 100 K.", "at_300_k_w_per_m_k": 0.902, "along_x_y_and_z_at_300_k_w_per_m_k": [0.865, 0.917, 0.924], "by_temperature_w_per_m_k": {"100 K": 0.407, "150 K": 0.583, "200 K": 0.722, "250 K": 0.826, "300 K": 0.902, "400 K": 0.999, "500 K": 1.05, "600 K": 1.09}}, "dielectric_response": {"method": "Perturbation theory in r²SCAN+rVV10 by our DFT code, on a shifted 2×2×2 mesh, with the ions' part from the harmonic modes at Γ. One soft mode can dominate that part in a cell.", "known_error": "These weren't themselves checked against measurements. In 356 oxide cells both constants were a median 2% above those of a method in VASP, whose static constant erred by about 25% against measured oxides. That one was 1.6 to 1.8 times too high for five of nine films with much La or Zr, and only 0.4 to 0.6 of the four highest measured constants, those of Nb₂O₅, SrTa₂O₆, LaLuO₃ and a bismuth borate.", "electronic_dielectric_constant": 4.11, "static_dielectric_constant": 17.8, "mean_born_charges_e": {"Al": 3.05, "Hf": 4.91, "O": -2.36, "Zr": 5.04}}, "run_times": ["r²SCAN+rVV10 relaxation, perturbation theory with a field and Allen–Feldman sums in our DFT code (103 atoms): 801 s on 16 vCPUs (AMD EPYC)."]}